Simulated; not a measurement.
{"formula": "SrMnSbF", "space_group": "P4/nmm", "property": "phonon spectrum", "method": {"name": "harmonic phonons by finite displacements in r²SCAN", "program": "The DFT code for the forces and phonopy 4.13 for the interpolation, with our own scripts for the force constants and sums", "known_error": "In our tests of r²SCAN on magnetic insulators, mostly with a U, the highest optical frequency at Γ, without any longitudinal shift, was typically 1% from the measured one and at worst 35% (17 crystals), and the entropy, which lacks the spins' part, up to 22% too low (4)."}, "notes": ["The force constants are from frozen waves at 7 distinct wavevectors, on a superlattice that is at least 12 Å across.", "The LO–TO splitting is from Born charges and ε∞ found by perturbation theory with PBEsol+U, on the crystal as relaxed in PBEsol+U, with a U of 3.9 eV on Mn, so the longitudinal modes and the highest frequency are less sure than the rest.", "The optical frequencies at Γ are without the shift of the longitudinal modes.", "The sums over the modes are given whether or not the crystal survives to each temperature, and leave out anharmonicity, thermal expansion and the spins' part.", "An instability between the calculated wavevectors could be missed, as could a weak one to a uniform strain.", "The Debye temperature is that of a Debye spectrum with the same mean frequency, and can lie far from the usual one, which rests on the sound waves.", "The dispersion's lines are in the reciprocal axes of the conventional cell, and run from Γ up to the wave that doubles the primitive cell. A point with * is interpolated, which is least sure for the lowest branches, and can make a real mode imaginary. At ζ = 0 the longitudinal modes have their shift for that direction.", "The values leave out spin–orbit coupling.", "The remaining notes are on the crystal's structure and ground state.", "r²SCAN can choose the wrong magnetic order, or give one to a crystal that really has none."], "caution": "The crystal's structure or ground state is in some doubt; see the notes after the results.", "structure": {"origin_choice": 2, "cell": {"a": 4.319, "c": 9.483}, "sites": [["Sr", "2c", 0.25, 0.25, 0.3639], ["Mn", "2a", 0.75, 0.25, 0], ["Sb", "2c", 0.25, 0.25, 0.8222], ["F", "2b", 0.75, 0.25, 0.5]], "relaxed_in": "r²SCAN", "starting_structure": "a calculated one from the Materials Project"}, "values": {"has_imaginary_modes": false, "highest_frequency_cm-1": 341, "optical_frequencies_at_gamma_cm-1": [73, 73, 80, 80, 82, 117, 117, 128, 156, 163, 183, 183, 191, 191, 216, 216, 216, 216, 259, 261, 261], "highest_longitudinal_frequency_at_gamma_cm-1": 336, "frequencies_at_zone_boundary_cm-1": {"Z": [41, 41, 44, 44, 52, 69, 93, 93, 114, 114, 142, 152, 163, 183, 183, 191, 191, 216, 216, 216, 225, 261, 261, 341], "X": [60, 60, 70, 70, 90, 90, 95, 95, 120, 120, 155, 155, 173, 173, 184, 184, 203, 203, 227, 227, 238, 238, 260, 260], "R": [68, 68, 70, 70, 77, 77, 94, 94, 125, 125, 155, 155, 174, 174, 184, 184, 203, 203, 226, 226, 238, 238, 262, 262], "M": [73, 73, 88, 88, 99, 99, 106, 106, 125, 125, 150, 150, 164, 164, 186, 186, 197, 197, 209, 209, 220, 220, 289, 289], "A": [76, 76, 90, 90, 97, 97, 104, 104, 128, 128, 150, 150, 161, 161, 187, 187, 197, 197, 210, 210, 220, 220, 288, 288]}, "dispersion_cm-1": {"(ζ, 0, 0)": {"ζ = 0": [0, 0, 0, 73, 78, 80, 80, 82, 117, 117, 128, 156, 163, 183, 190, 191, 191, 215, 216, 217, 248, 259, 261, 261], "ζ = 1/8*": [21, 25, 39, 73, 75, 76, 81, 93, 114, 124, 131, 151, 163, 182, 189, 190, 191, 214, 217, 217, 251, 251, 259, 263], "ζ = 1/4*": [41, 49, 67, 68, 76, 80, 80, 106, 109, 136, 139, 143, 164, 182, 185, 189, 194, 210, 218, 221, 240, 254, 256, 263], "ζ = 3/8*": [58, 60, 64, 73, 77, 87, 93, 102, 115, 126, 150, 151, 167, 180, 183, 187, 199, 207, 221, 228, 234, 247, 259, 262], "ζ = 1/2": [60, 60, 70, 70, 90, 90, 95, 95, 120, 120, 155, 155, 173, 173, 184, 184, 203, 203, 227, 227, 238, 238, 260, 260]}, "(ζ, ζ, 0)": {"ζ = 0": [0, 0, 0, 73, 78, 80, 80, 82, 117, 117, 128, 156, 163, 183, 190, 191, 191, 215, 216, 217, 248, 259, 261, 261], "ζ = 1/8*": [33, 35, 51, 69, 76, 77, 88, 93, 119, 124, 134, 147, 162, 182, 186, 191, 193, 212, 213, 218, 247, 253, 256, 267], "ζ = 1/4*": [58, 59, 67, 73, 88, 94, 96, 104, 121, 130, 141, 149, 158, 174, 182, 191, 198, 207, 208, 220, 232, 238, 271, 276], "ζ = 3/8*": [64, 71, 81, 86, 91, 100, 103, 116, 118, 127, 153, 156, 158, 161, 184, 188, 200, 206, 208, 208, 220, 229, 283, 285], "ζ = 1/2": [73, 73, 88, 88, 99, 99, 106, 106, 125, 125, 150, 150, 164, 164, 186, 186, 197, 197, 209, 209, 220, 220, 289, 289]}, "(0, 0, ζ)": {"ζ = 0": [0, 0, 0, 73, 73, 80, 80, 99, 117, 117, 128, 156, 163, 183, 183, 191, 191, 215, 215, 217, 226, 261, 261, 336], "ζ = 1/8*": [11, 11, 16, 68, 68, 84, 84, 95, 116, 116, 131, 156, 163, 183, 183, 191, 191, 216, 216, 216, 226, 261, 261, 337], "ζ = 1/4*": [22, 22, 31, 61, 61, 86, 88, 88, 115, 115, 136, 155, 163, 183, 183, 191, 191, 216, 216, 216, 226, 261, 261, 339], "ζ = 3/8*": [32, 32, 44, 52, 52, 76, 92, 92, 115, 115, 140, 153, 163, 183, 183, 191, 191, 216, 216, 216, 226, 261, 261, 341], "ζ = 1/2": [41, 41, 44, 44, 52, 69, 93, 93, 114, 114, 142, 152, 163, 183, 183, 191, 191, 216, 216, 216, 225, 261, 261, 341]}}, "density_of_states": {"bin_width_cm-1": 20, "percent_of_modes": [0, 1, 4, 11, 12, 8, 6, 9, 5, 12, 12, 8, 4, 6, 2, 0, 0]}, "mean_frequency_cm-1": 156, "mean_frequency_by_element_cm-1": {"Sr": 117, "Mn": 160, "Sb": 114, "F": 231}, "debye_temperature_of_the_mean_frequency_K": 298, "widest_gap_cm-1": 0, "zero_point_energy_meV_per_atom": 28.9, "vibrational_free_energy_meV_per_atom": {"50 K": 28, "100 K": 24, "200 K": 3, "298 K": -29, "600 K": -169, "1000 K": -416}, "vibrational_entropy_J_per_K_mol_atoms": {"50 K": 4.2, "100 K": 12.7, "200 K": 26.4, "298 K": 35.6, "600 K": 52.5, "1000 K": 65.2}, "isochoric_heat_capacity_J_per_K_mol_atoms": {"50 K": 8.1, "100 K": 16.6, "200 K": 22.2, "298 K": 23.6, "600 K": 24.6, "1000 K": 24.8}, "isochoric_specific_heat_at_298_K_J_per_g_K": 0.334, "mean_on_site_force_constant_N_per_m": {"Sr": 81, "Mn": 91, "Sb": 112, "F": 62}, "rms_displacement_along_one_axis_at_298_K_Å": {"Sr": 0.101, "Mn": 0.103, "Sb": 0.096, "F": 0.108}, "rms_displacement_along_one_axis_at_0_K_Å": {"Sr": 0.044, "Mn": 0.048, "Sb": 0.039, "F": 0.065}, "rms_displacement_by_axis_at_298_K_Å": {"Sr": {"c": 0.11, "perpendicular to c": 0.096}, "Mn": {"c": 0.111, "perpendicular to c": 0.099}, "Sb": {"c": 0.097, "perpendicular to c": 0.095}, "F": {"c": 0.112, "perpendicular to c": 0.107}}}, "ground_state": {"method": "r²SCAN", "program": "dft", "energy_above_hull_meV_per_atom": 0, "magnetic_order": "antiferromagnetic"}, "notes_on_the_results": {"notes": ["The zone's boundary is listed only where a wave doubles the cell. The softest mode there has 64% of its kinetic energy on Sb and 33% on Mn, and moves the atoms mostly perpendicular to c.", "The spectrum has no gap wider than 6 cm⁻¹.", "The forces are those of its calculated antiferromagnetic order at 0 K.", "The remaining notes are on the crystal's structure and ground state.", "Without a U, the gap in r²SCAN of a compound with moments on an open d shell can be several times too narrow."]}, "run_times": {"this_property": ["r²SCAN single point (8 atoms, 512 k-points, spin-polarised): 61 s on 4 vCPUs (AMD EPYC).", "r²SCAN single point, 19 runs (spin-polarised): from 47 s (8 atoms, 512 k-points) to 1.9 min (16 atoms, 256 k-points) on 16 vCPUs (AMD EPYC), summing to 25 min.", "r²SCAN single point, 11 runs (spin-polarised): from 81 s (16 atoms, 256 k-points) to 4.4 min (32 atoms, 128 k-points) on 16 vCPUs (AMD EPYC), summing to 34 min.", "PBEsol+U single point, 2 runs (8 atoms, spin-polarised): 12 s (64 k-points) and 18 s (216 k-points) on 4 vCPUs (AMD EPYC).", "PBEsol+U relaxation (8 atoms, 64 k-points, spin-polarised, 6 steps): 21 s on 4 vCPUs (AMD EPYC).", "PBEsol+U single point with band energies, 2 runs (8 atoms, 216 k-points, spin-polarised): 25 s (bands at 12 k-points) and 33 s (bands at 58 k-points) on 4 vCPUs (AMD EPYC).", "PBEsol+U DFPT permittivity and Born charges with their ground state (8 atoms, 128 k-points, 128-point k-mesh for the field's response in a reduced basis, 576-point k-mesh for the sum of the electric susceptibility, spin-polarised): 2.2 min on 16 vCPUs (AMD EPYC).", "phonopy, phonon spectrum and thermal properties from given force constants (8 atoms): 1 s on 4 vCPUs (AMD EPYC).", "phonopy, phonon density of states from given force constants (8 atoms): 2 s on 4 vCPUs (AMD EPYC).", "phonopy, phonon dispersion from given force constants (8 atoms): 2 s on 4 vCPUs (AMD EPYC).", "Together these used 17 vCPU-hours."]}}